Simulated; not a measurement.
{"material": "amorphous C₆₅B₂₆N₉ at 2.382 g/cm³", "nominal_atomic_percent": {"B": 26.0, "C": 65.0, "N": 9.0}, "how_its_cells_were_made": "Learned potentials (NEPs) cooled 6 melts of about 100 atoms (starting temperature 4100 to 4400 K) at 9.5 to 36 K/ps, at the stated density. Of several coolings of each, the amorphous one of lowest energy was annealed by the learned potential PET-MAD. The amorphous ones were 4 from NEP89. VASP, in r²SCAN+rVV10 without spin, then relaxed each glass's atoms at 0 K. Springs hindered gas molecules from forming while it was hot. The density is an input. So fast a quench leaves far more dangling bonds than a real film has, and the composition may really crystallise or unmix.", "cell": "Number 1 of 4. One cell's values scatter about the glass's.", "atoms_in_the_cell": {"B": 25, "C": 63, "N": 9}, "structure": {"method": "A learned potential's quench, last relaxed in r²SCAN+rVV10 by our DFT code.", "cubic_cell_side_angstrom": 9.298, "positions_angstrom": {"B": [[1.42, 2.74, 4.0], [2.84, 7.81, 4.56], [5.79, 0.12, 6.09], [3.05, 3.69, 5.96], [3.29, 6.49, 8.76], [8.72, 9.24, 1.49], [6.19, 2.61, 8.9], [4.72, 5.8, 5.55], [8.92, 4.42, 2.69], [2.48, 5.98, 6.26], [6.89, 9.09, 0.17], [9.0, 1.31, 9.17], [6.77, 3.97, 1.88], [1.99, 0.17, 3.05], [3.1, 8.71, 0.76], [9.03, 8.22, 8.65], [5.76, 7.69, 7.69], [4.28, 7.24, 1.93], [0.24, 8.01, 4.23], [9.29, 7.04, 6.43], [0.22, 2.46, 1.93], [4.71, 0.7, 8.22], [2.75, 1.38, 0.76], [0.11, 4.47, 6.0], [0.31, 5.83, 8.54]], "C": [[5.62, 6.42, 6.84], [0.63, 7.05, 1.3], [3.6, 4.01, 3.36], [5.25, 4.18, 7.12], [1.93, 0.69, 5.44], [6.43, 7.63, 9.1], [0.45, 5.82, 0.72], [1.57, 8.04, 3.39], [4.81, 2.44, 2.15], [8.77, 5.8, 5.65], [7.29, 6.41, 1.8], [8.14, 7.45, 3.84], [7.17, 0.83, 6.04], [0.99, 4.61, 7.9], [1.7, 4.67, 6.66], [3.21, 2.35, 6.74], [5.33, 0.06, 4.63], [5.71, 3.35, 2.75], [0.9, 4.81, 1.69], [8.91, 2.97, 5.8], [2.59, 5.18, 3.83], [8.87, 2.17, 6.96], [3.12, 6.23, 4.86], [5.56, 1.31, 1.58], [9.17, 3.03, 3.37], [5.01, 4.24, 3.56], [4.38, 2.04, 7.46], [6.37, 0.62, 2.47], [0.13, 2.43, 8.28], [8.23, 0.24, 8.37], [3.63, 7.27, 0.67], [5.91, 1.1, 0.18], [2.39, 1.24, 6.68], [3.54, 3.0, 2.26], [3.35, 4.98, 9.07], [5.4, 2.92, 7.66], [1.4, 6.94, 2.48], [0.79, 3.47, 8.79], [1.76, 1.23, 4.19], [7.94, 6.27, 4.59], [7.46, 7.59, 2.56], [3.18, 0.43, 8.91], [2.63, 2.93, 1.08], [7.49, 5.14, 2.58], [8.36, 2.44, 4.56], [1.16, 3.45, 1.04], [1.7, 5.6, 2.72], [2.44, 8.27, 7.06], [2.5, 3.79, 4.42], [6.52, 5.17, 9.0], [1.94, 8.52, 5.7], [4.35, 8.44, 4.08], [7.29, 8.92, 1.91], [5.66, 5.25, 4.32], [6.76, 6.43, 0.44], [2.76, 6.98, 7.42], [7.38, 1.41, 4.74], [6.95, 5.44, 3.96], [6.64, 3.91, 0.34], [5.96, 5.31, 7.63], [8.07, 0.98, 7.06], [2.57, 0.22, 7.66], [6.32, 0.73, 3.9]], "N": [[2.64, 0.36, 1.77], [9.19, 1.27, 1.28], [9.27, 7.05, 7.86], [5.24, 8.95, 7.32], [4.74, 7.81, 3.01], [0.55, 8.05, 5.6], [3.29, 3.88, 0.16], [4.35, 4.46, 6.2], [0.17, 8.2, 0.75]]}}, "density": {"method": "It's an input.", "g_per_cm3": 2.38}, "pressure": {"method": "The static pressure at that density, in r²SCAN+rVV10 by our DFT code.", "known_error": "It was within 1.5 GPa of VASP's in 19 films. It depends on the quench, and isn't a prediction of a deposited film's stress.", "gpa": 4.3}, "thermal_conductivity": {"method": "Calculated by the harmonic theory of Allen and Feldman, in r²SCAN+rVV10 without spin, by our plane-wave PAW DFT code. That relaxed the cell's atoms again at its volume, to 0.003 eV/Å, and found its force constants by perturbation theory, at 500 eV and the k-point (¼, ¼, ¼). They were interpolated to 4×4×4 wavevectors. The long-ranged forces of the Born charges are left out in this cell, where the filled and empty levels at that k-point, which may be a defect's, lie within 0.5 eV, and the levels there are smeared by 0.05 eV. A mode's diffusivity sums its couplings to the others by the heat flux, and we gave that sum's delta function a Gaussian's standard deviation of 2.6 meV, which is four spacings of the lower half of the modes. The modes have Bose–Einstein statistics, and the structure is frozen at every temperature. Anharmonicity, the long free paths of sound waves, any electrons' heat and a film's interfaces are left out.", "known_error": "It failed its check, and can read far too low. For 17 films of silicon nitride, silicon and carbon at room temperature, it gave a median 0.7 of the measured value, and 0.4 to 1.0 for eight in ten. It told them apart no better than one constant does. Hydrogenated silicon came out at a third of the measured value, and a bulk diamond-like carbon at under a tenth. Three carbon films read 0.8 to 1.5 at room temperature, and 0.4 to 0.9 at 100 K.", "cautions": ["Some of these results are doubtful; see the notes after them."], "at_300_k_w_per_m_k": 1.79, "along_x_y_and_z_at_300_k_w_per_m_k": [1.08, 2.16, 2.14], "by_temperature_w_per_m_k": {"100 K": 0.445, "150 K": 0.816, "200 K": 1.18, "250 K": 1.51, "300 K": 1.79, "400 K": 2.2, "500 K": 2.47, "600 K": 2.65}, "notes_on_the_results": {"cautions": ["In this cell, halving or doubling the Gaussian changes the value at 100 K by 18%."]}}, "notes_on_the_results": {"remarks": ["2 of the 6 melts ended with crystallites or stacked layers, and are left out."]}, "run_times": ["r²SCAN+rVV10 relaxation, perturbation theory and Allen–Feldman sums in our DFT code (97 atoms): 258 s on 16 vCPUs (AMD EPYC)."]}